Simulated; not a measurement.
{"formula": "C14H12CoN8", "space_group": "P-1", "property": "refractive index and optical absorption", "method": {"name": "r²SCAN+rVV10 by independent particles, moved to HSE06's gap, without excitons, local fields, phonons or spin–orbit coupling", "program": "dft", "known_error": "We have no test on magnets, and in our tests on 54 other crystals with direct gaps over 1.2 eV, it missed the refractive index measured below the gap by 3% on average."}, "notes": ["HSE06 can open a false gap in a magnetic chalcogenide, pnictide or intermetallic compound of V, Cr, Fe, Co or Ni that is really a metal, or make a real gap far too wide: in one of our tests three times the measured one.", "The onsets share the error of HSE06's gap. In our tests on 44 magnetic insulators of 3d metals, HSE06 missed the measured gap, mostly an edge of absorption, by 0.7 eV on average, and was usually too wide.", "Coordinates of k are in the reciprocal axes of the conventional cell.", "The remaining notes are on the crystal's structure and ground state.", "r²SCAN makes azides too stable beside N₂. So an azide can seem stable though the real one would release energy by giving off N₂.", "Without a U, the gap in r²SCAN+rVV10 of a compound with moments on an open d shell can be several times too narrow.", "r²SCAN+rVV10 can choose the wrong magnetic order, or give one to a crystal that really has none."], "caution": "Some of these results are doubtful; see the notes after them.", "values": {"refractive_index_at_long_wavelengths": 1.91, "electronic_permittivity": 3.65, "refractive_index_at_589_nm": 1.98, "refractive_index_at_589_nm_by_polarisation": {"at 43° from b": 1.64, "at 26° from a": 2.03, "at 46° from c": 2.23}, "birefringence_at_long_wavelengths": 0.529, "birefringence_at_589_nm": 0.591, "abbe_number": 16, "onset_of_direct_absorption_at_1_per_μm_eV": 3.1, "onset_above_band_gap_eV": 0.16, "onset_of_direct_absorption_at_10_per_μm_eV": 3.98, "direct_absorption_at_589_nm_per_μm": 0, "efficiency_of_an_ideal_solar_cell_0.5_μm_thick_by_direct_absorption_percent": 2.8}, "structure": {"cell": {"a": 9.368, "b": 9.346, "c": 9.542, "alpha": 60.45, "beta": 67.83, "gamma": 75.65}, "sites": [["Co", "2i", 0.1088, 0.3297, 0.075], ["C", "2i", 0.1197, 0.4058, 0.376], ["C", "2i", 0.1493, 0.1728, 0.8078], ["C", "2i", 0.2755, 0.3653, 0.2765], ["C", "2i", 0.2826, 0.8037, 0.1215], ["C", "2i", 0.2898, 0.7573, 0.0041], ["C", "2i", 0.3006, 0.1815, 0.82], ["C", "2i", 0.4073, 0.3664, 0.3124], ["C", "2i", 0.4202, 0.8098, 0.1483], ["C", "2i", 0.4214, 0.8652, 0.2607], ["C", "2i", 0.4281, 0.2868, 0.0663], ["C", "2i", 0.4345, 0.7137, 0.9057], ["C", "2i", 0.4355, 0.2376, 0.944], ["C", "2i", 0.4399, 0.1305, 0.7242], ["C", "2i", 0.4487, 0.6723, 0.778], ["N", "2i", 0.0281, 0.1093, 0.224], ["N", "2i", 0.098, 0.9234, 0.677], ["N", "2i", 0.0933, 0.5344, 0.851], ["N", "2i", 0.177, 0.5528, 0.7121], ["N", "2i", 0.2179, 0.9634, 0.5797], ["N", "2i", 0.2565, 0.5663, 0.5814], ["N", "2i", 0.286, 0.328, 0.1544], ["N", "2i", 0.2994, 0.234, 0.9273], ["H", "2i", 0.0619, 0.5116, 0.2927], ["H", "2i", 0.0653, 0.2698, 0.8287], ["H", "2i", 0.0474, 0.3021, 0.4416], ["H", "2i", 0.1299, 0.4364, 0.4678], ["H", "2i", 0.1022, 0.055, 0.9058], ["H", "2i", 0.1633, 0.1796, 0.6862], ["H", "2i", 0.1733, 0.8424, 0.1932], ["H", "2i", 0.186, 0.7552, 0.9801], ["H", "2i", 0.3139, 0.9053, 0.3333], ["H", "2i", 0.3462, 0.6739, 0.7508], ["H", "2i", 0.3931, 0.3998, 0.411], ["H", "2i", 0.4351, 0.0867, 0.64]], "relaxed_in": "r²SCAN+rVV10", "starting_structure": "a measured one from the Crystallography Open Database"}, "ground_state": {"method": "r²SCAN+rVV10", "program": "dft", "energy_above_hull_meV_per_atom": 241, "magnetic_order": "ferromagnetic", "kind_of_order_is_decided_in_this_method": false}, "notes_on_the_results": {"notes": ["Every transition is moved up by 1.56 eV, which makes the least direct gap 3.01 eV, as in HSE06. The band gap in HSE06 is 2.95 eV, and without a phonon or the flip of a spin nothing is absorbed between the two.", "The transition across r²SCAN+rVV10's least direct gap, at a point near k = (0.43, 0.26, 0.07), is forbidden or nearly so: its Kane energy 2|p|²/m is under 0.01 eV. The first transition at that point whose mean Kane energy is 1 eV or more lies 1.96 eV higher.", "Some polarisation reaches 1 per μm at 3.03 eV, and at 3.59 eV all of them do, a spread of 0.55 eV. The first polarisation lies at 6° from a and the last at 23° from b, 64° apart. In between, the strongest absorption falls back to 0.21 per μm, at 3.35 eV.", "Up to 10 eV, the mean ε₂, smoothed by 0.1 eV, has 5 peaks, of which the lowest in energy and the most prominent are 1.3 at 4.1 eV, 5.9 at 5.3 eV, 3.4 at 6.8 eV and 2.8 at 7.8 eV.", "Sunlight (AM1.5G) offers 2.2 mA/cm² above the band gap of 2.95 eV, of which a film 500 nm thick on a mirror, with no reflection at its front, absorbs 1.2 by direct transitions. With only the radiative loss of a perfect absorber with that gap, a film's efficiency would be 2.8%. That is as uncertain as the absorption near the edge.", "The shift exceeds the gap that it corrects, so the strength of the absorption near the edge is uncertain. Where that absorption is strong, the index is uncertain too, even at long wavelengths. In a magnet one shift for all transitions is crude, and those within an ion's own shell, which colour many such crystals, are missing.", "The remaining notes are on the crystal's structure and ground state.", "Its volume ends 6% smaller than in the measured structure from which it began. The calculation leaves out thermal and zero-point expansion.", "The magnetic order is undecided, since the lowest states are too close to rank with confidence."]}, "run_times": {"this_property": ["HSE06 single point with band energies (70 atoms, 18 k-points, bands at 8 k-points, spin-polarised): 2.7 min on 32 vCPUs (Intel Xeon).", "r²SCAN+rVV10 single point with independent-particle optics (70 atoms, 4×4×4 k-mesh, 303 bands, k·p interpolation between the k-points, spin-polarised): 3.4 min on 16 vCPUs (AMD EPYC).", "r²SCAN+rVV10 single point with independent-particle optics (70 atoms, 4×4×4 k-mesh, 1 k-point for the optics, 93 empty bands, spin-polarised): 3.0 min on 16 vCPUs (AMD EPYC).", "Together these used 3.2 vCPU-hours."]}}